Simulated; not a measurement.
{"material": "amorphous Ge₅₀Si₁₁Sb₉S₃₀", "nominal_atomic_percent": {"Ge": 50.0, "S": 30.0, "Sb": 9.0, "Si": 11.0}, "how_its_cells_were_made": "A learned potential (a NEP) cooled 6 melts of about 100 atoms (starting temperature 1200 K) at 0.7 K/ps, under 0.3 GPa, and another, PET-MAD, annealed them. VASP, in r²SCAN+rVV10 without spin, then relaxed each glass's atoms and volume at 0 K. The melts were cooled under a load, which was chosen to bring six trial glasses near their measured densities. So fast a quench leaves more disorder than a real glass has, and the composition may really crystallise or unmix.", "cell": "Number 4 of 6. One cell's values scatter about the glass's.", "atoms_in_the_cell": {"Ge": 51, "S": 30, "Sb": 10, "Si": 11}, "structure": {"method": "A learned potential's quench, last relaxed in r²SCAN+rVV10 by our DFT code.", "cubic_cell_side_angstrom": 13.632, "positions_angstrom": {"Ge": [[10.71, 5.72, 2.16], [5.89, 2.39, 1.67], [11.01, 0.27, 10.9], [9.52, 9.15, 7.04], [9.58, 9.38, 2.57], [5.57, 12.43, 8.83], [0.55, 10.71, 5.34], [8.28, 12.02, 13.04], [0.33, 4.15, 0.4], [12.01, 11.7, 4.79], [11.04, 7.48, 11.92], [0.73, 11.29, 12.83], [9.3, 13.08, 2.8], [11.9, 13.24, 2.63], [3.62, 6.47, 4.03], [9.49, 10.53, 9.03], [2.14, 2.72, 12.93], [9.0, 4.96, 9.54], [7.84, 0.79, 13.16], [3.34, 11.39, 9.33], [2.93, 10.17, 6.43], [9.11, 5.99, 11.82], [3.03, 11.73, 13.54], [3.54, 10.14, 1.69], [12.54, 2.56, 5.33], [9.96, 10.29, 4.88], [3.5, 11.09, 3.95], [7.61, 6.62, 13.62], [12.04, 7.24, 0.58], [11.91, 9.4, 1.76], [10.04, 3.36, 1.42], [10.68, 11.85, 12.37], [4.14, 10.72, 11.62], [10.86, 9.84, 10.96], [10.06, 3.9, 12.64], [6.28, 8.6, 13.32], [6.62, 10.61, 11.95], [12.28, 11.59, 0.63], [8.12, 11.19, 1.7], [11.25, 5.61, 8.6], [8.24, 1.6, 1.92], [10.68, 13.28, 6.18], [9.26, 1.86, 11.54], [13.49, 8.99, 3.63], [12.41, 4.1, 12.03], [7.15, 10.69, 9.61], [11.54, 7.69, 7.21], [5.67, 1.28, 12.07], [13.33, 3.3, 2.82], [6.23, 4.55, 0.42], [12.76, 3.87, 7.54]], "S": [[2.75, 3.63, 10.89], [7.83, 4.32, 5.05], [1.46, 12.22, 3.64], [11.81, 1.95, 1.46], [4.98, 12.82, 3.46], [3.95, 5.05, 0.25], [4.72, 3.27, 3.43], [1.85, 4.96, 4.28], [0.42, 1.05, 12.19], [13.26, 9.01, 8.08], [6.14, 3.69, 11.86], [5.9, 9.1, 8.54], [13.63, 2.22, 8.92], [3.19, 0.72, 6.07], [2.77, 7.61, 6.04], [2.71, 13.5, 10.17], [0.05, 0.67, 6.01], [6.47, 7.53, 5.53], [0.71, 9.44, 11.43], [13.37, 12.16, 9.35], [11.42, 5.63, 4.37], [7.3, 6.09, 8.28], [6.66, 1.32, 5.73], [8.79, 12.37, 5.01], [5.74, 11.92, 6.59], [1.54, 1.77, 2.86], [4.63, 6.57, 10.67], [4.9, 4.39, 6.55], [10.38, 1.79, 5.59], [1.05, 5.14, 7.65]], "Sb": [[12.93, 6.25, 10.52], [3.82, 8.2, 12.46], [8.34, 2.27, 9.07], [9.68, 13.16, 8.68], [5.56, 1.44, 9.38], [6.07, 9.47, 2.16], [2.02, 8.0, 2.32], [0.94, 6.74, 13.57], [8.42, 6.95, 2.52], [3.84, 0.86, 0.37]], "Si": [[5.97, 3.21, 5.09], [1.6, 0.56, 4.59], [1.1, 6.21, 5.83], [6.64, 5.55, 6.29], [4.24, 4.82, 11.76], [12.97, 10.1, 9.93], [7.37, 8.13, 7.4], [0.92, 12.85, 11.02], [12.71, 7.2, 5.1], [5.06, 13.55, 5.43], [12.7, 2.05, 10.8]]}}, "density": {"method": "The volume that VASP's r²SCAN+rVV10 gave after the learned potential's quench.", "known_error": "It was about 4% under the measured density in 32 chalcogenide glasses and films.", "g_per_cm3": 4.06}, "thermal_conductivity": {"method": "Calculated by the harmonic theory of Allen and Feldman, in r²SCAN+rVV10 without spin, by our plane-wave PAW DFT code. That relaxed the cell's atoms again at its volume, to 0.003 eV/Å, and found its force constants by perturbation theory, at 300 eV and Γ. They were interpolated to 4×4×4 wavevectors. The long-ranged forces of the Born charges are left out in this cell, where the filled and empty levels at that k-point, which may be a defect's, lie within 0.5 eV, and the levels there are smeared by 0.05 eV. A mode's diffusivity sums its couplings to the others by the heat flux, and we gave that sum's delta function a Gaussian's standard deviation of 0.57 meV, which is four spacings of the lower half of the modes. The modes have Bose–Einstein statistics, and the structure is frozen at every temperature. Anharmonicity, the long free paths of sound waves, any electrons' heat and a film's interfaces are left out.", "known_error": "It usually reads low, and it failed its check on changes. For about 35 chalcogenide glasses and films at room temperature, it gave a median of about 0.75 of the measured value, and 0.6 to 1.15 for eight in ten. Most bulk selenides read about 0.7, as did Ge₂Sb₂Te₅, the best-measured film, while one laboratory's films and two Te-rich glasses mostly read high. It followed the changes among bulk Ge–Ga–Se glasses, but among like tellurides it did worse than assuming none. Other temperatures are unchecked, and many such glasses soften or crystallise below 600 K.", "at_300_k_w_per_m_k": 0.253, "along_x_y_and_z_at_300_k_w_per_m_k": [0.225, 0.302, 0.231], "by_temperature_w_per_m_k": {"100 K": 0.213, "150 K": 0.235, "200 K": 0.245, "250 K": 0.25, "300 K": 0.253, "400 K": 0.256, "500 K": 0.257, "600 K": 0.258}}, "run_times": ["r²SCAN+rVV10 relaxation, perturbation theory and Allen–Feldman sums in our DFT code (102 atoms): 602 s on 16 vCPUs (AMD EPYC)."]}